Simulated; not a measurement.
{"formula": "NaRhCl4", "space_group": "C2/c", "property": "spin–orbit splittings at the band edges", "method": {"name": "r²SCAN with spin–orbit coupling", "program": "dft", "known_error": "In our tests on 11 semiconductors with no atom heavier than tellurium, r²SCAN's split-off energies were typically 5% under the measured ones (in Carrier and Wei, arXiv:cond-mat/0403409), while its gaps are usually too narrow, and its spin splittings have had only one test against measurement (Sakano et al., arXiv:1205.3005)."}, "notes": ["The bands, and so the gap, were made self-consistent with spin–orbit coupling, with no atom moved.", "The crystal has an inversion, which with time reversal keeps every level twofold, so no band's spins are split.", "Coordinates of k are in the reciprocal axes of the conventional cell.", "The remaining notes are on the crystal's structure and ground state.", "In our tests on compounds of Rh, Ir, Pd, Pt or Au with oxygen or a halogen, the gap in r²SCAN+rVV10 was typically 30 to 50% narrower than HSE06's, which may itself be too wide."], "structure": {"cell": {"a": 7.127, "b": 15.106, "c": 6, "beta": 120.18}, "sites": [["Na", "4e", 0, 0.1912, 0.25], ["Rh", "4e", 0, 0.4421, 0.25], ["Cl", "8f", 0.2125, 0.447, 0.7007], ["Cl", "8f", 0.2246, 0.3339, 0.2311]], "relaxed_in": "r²SCAN+rVV10", "starting_structure": "a calculated one from the Alexandria database"}, "values": {"r²SCAN_gap_without_the_coupling_eV": 2.04, "r²SCAN_gap_with_the_coupling_eV": 2.02, "valence_top_at": "zone-boundary point k = (0.5, 0.5, 0)", "conduction_bottom_at": "near k = (0.5, 0.54, −0.42)", "valence_spin_splitting_meV": 0, "valence_spin_splitting_coefficient_α_eV_Å": 0, "conduction_spin_splitting_meV": 0, "conduction_spin_splitting_coefficient_α_eV_Å": 0}, "ground_state": {"method": "r²SCAN+rVV10", "program": "dft", "energy_above_hull_meV_per_atom": 47, "magnetic_order": "none"}, "notes_on_the_results": {"notes": ["Without the coupling, the valence edge at the zone-boundary point k = (0.5, 0.5, 0) has three levels within 239 meV. With it, the second pair of levels there lies 141 meV lower than the first, and the third 276 meV lower. The closest fit to one threefold level has a split-off energy of 125 meV. That doesn't count as a value, since without the coupling another level lies only 167 meV beyond them, and may be among those pairs.", "Without the coupling, the conduction edge isn't a threefold level that lies clear of the other bands, so it gets no split-off energy."]}, "run_times": {"this_property": ["r²SCAN single point, 2 runs (12 atoms): 7 s (40 k-points) and 32 s (144 k-points) on 4 vCPUs.", "r²SCAN single point with band energies (12 atoms, 40 k-points, bands at 65 k-points): 9 s on 16 vCPUs (Intel Xeon).", "r²SCAN single point with band energies (12 atoms, 40 k-points, bands at 30 k-points): 23 s on 4 vCPUs (Intel Xeon).", "r²SCAN+SOC single point with band energies (12 atoms, 40 k-points, with a search for the band edges over many further k-points): 16 s on 16 vCPUs (Intel Xeon).", "Together these used 11 vCPU-minutes."]}}